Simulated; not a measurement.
{"formula": "MgPd2P", "space_group": "Pnma", "property": "electric field gradients and quadrupole couplings", "method": {"name": "r²SCAN", "program": "dft", "known_error": "In our tests on 74 crystals, 83 quadrupole couplings of various elements lay typically 10% from the measured ones, and within 25% four times in five, though small ones can be far off."}, "notes": ["The gradients are for atoms at rest. Vzz is the tensor's principal value of largest size. A coupling is the size of eQVzz/h, for the isotope's tabulated quadrupole moment Q (Stone, IAEA, INDC(NDS)-0833, 2021)."], "caution": "Some of these results are doubtful; see the notes after them.", "values": {"sites": {"Mg": {"Vzz_1e21_V_per_m2": 1.12, "asymmetry": 0.27, "Vzz_axis": "towards a neighbouring P", "isotope": "25Mg", "quadrupole_coupling_size_MHz": 5.4, "highest_NQR_line_MHz": 1.6}, "Pd": {"Vzz_1e21_V_per_m2": null}, "P": {"Vzz_1e21_V_per_m2": 2.04, "asymmetry": 0.83}}}, "structure": {"cell": {"a": 6.653, "b": 6.907, "c": 5.383}, "sites": [["Mg", "4c", 0.0099, 0.25, 0.1196], ["Pd", "8d", 0.1841, 0.0475, 0.6098], ["P", "4c", 0.3698, 0.25, 0.8934]], "relaxed_in": "r²SCAN", "starting_structure": "a calculated one from the Alexandria database"}, "ground_state": {"method": "r²SCAN", "program": "dft", "energy_above_hull_meV_per_atom": 4, "magnetic_order": "none"}, "notes_on_the_results": {"notes": ["In 10²¹ V/m², Vzz comes out as +3.68 (asymmetry 0.41) at Pd. That isn't given as a value, since it's what is left of large parts that cancel, on which our codes have disagreed.", "At P, a coarser mesh of k-points may change the gradient by up to a quarter, or by 0.04 × 10²¹ V/m² where it is small.", "Where the asymmetry is near 1, Vzz's sign and axis say little."]}, "run_times": {"this_property": ["r²SCAN single point with electric field gradients, 2 runs (16 atoms): 11 s (360 k-points) and 21 s (756 k-points) on 16 vCPUs (AMD EPYC)."]}}